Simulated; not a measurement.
{"material": "amorphous La₀.₉Hf₀.₁O₀.₉₄N₀.₄ on Ge", "family": "amorphous insulators on silicon, germanium and other cubic channels", "design": {"channel": "Ge", "host": "La", "guest": "Hf", "share": 0.1, "nitrogen": 0.3}, "what": "one periodic stack of amorphous La₀.₉Hf₀.₁O₀.₉₄N₀.₄ and Ge(001), with two interfaces", "formula": "Hf5La44Ge88N24O56", "method": "A stack is periodic, with two abrupt interfaces on Ge(001), and has no native oxide, interlayer, hydrogen or fixed charge. The insulator has just enough extra anions to take the electrons of the faces' cut bonds. The insulator was melted and quenched between the faces by the learned potential PET-MAD, with every mass set to 25 u, under restraints that keep the channel whole, its back bonds free of anions, the anions apart and the film unpolarised. Then r²SCAN relaxed it for up to about eight steps at one k-point, with the channel's inner planes held, and lined up the two sides by the potentials at their atoms. The insulator's edges are medians over 6 cells of the glass alone, which PET-MAD quenched and r²SCAN relaxed. They are from PBE0 with 1/ε∞ of exact exchange, in one snapshot of PET-MAD's zero-point and 300 K vibrations. The channel's edges are HSE06's at r²SCAN's lattice, with the valence edge raised as spin–orbit coupling raises r²SCAN's. The code is our DFT code, but for the channel's lattice and spin–orbit shift and the glass's ε∞, which are VASP's.", "check_against_measurements": {"summary": "This method failed its check, against internal photoemission from one group on 12 channels and photoemission from seven groups on silicon. Between channels, a change in the insulator's conduction edge over the channel's valence edge was 0.68 eV off (root mean square), where 0.5 was allowed and predicting no change gives 0.70. A change of insulator was 0.69 eV off for electrons, against 0.64, and 0.87 for holes, against 0.92. Without silica, both were about twice as far off as predicting no change. Against internal photoemission, the conduction edges of insulators other than silica lay 0.5 eV too low on silicon, on average, and 0.5 eV too high on germanium. Barriers for holes were 0.7 eV too high on average, and Al₂O₃'s and HfO₂'s on silicon 0.9 to 2.3 eV too high. Nine of the alloy channels weren't compared, SiGe among them. The channel's gap, which the barrier for electrons subtracts, is unchecked, as are the density, the permittivity and the bonds.", "properties": {}}, "caveats": ["The potential feels no long-range field, and it sets where the ions near the interface end up, and so the interface's dipole. Melting eight pairs again in r²SCAN moved their mean barriers by up to 0.7 eV, and the standard errors leave that out.", "A stack has a gap if r²SCAN gives it over 0.3 eV at its one k-point. The others are averaged in, and the mean is unsound if they are the majority.", "By our own rule, a cell is partly crystallised if its cations' strongest Bragg peak is over half a perfect crystal's. Glassy ones have 0.15 to 0.4 of it, and some lie between.", "The hybrid's gaps of these glasses can miss those of real films by about 2 eV either way. Silica's is 9.9 eV against a measured 8.9 (Afanas'ev and Stesmans, 2000)."], "against_photoemission": "This very pair wasn't compared. In the check's Hf₂La₂O₇ on Ge, the insulator's conduction edge over the channel's valence edge is 0.71 eV above one group's measured value, and the barrier for holes is 0.65 eV below what follows from that group's gap of the insulator. Nitrogen moves the valence edge, and this design may miss by another amount.", "this_stack": {"electron_barrier_ev": 1.587, "hole_barrier_ev": 0.877, "r2scan_gap_at_one_k_point_ev": 0.506}, "mean_of_all_stacks": {"electron_barrier_ev": null, "hole_barrier_ev": null, "percent_with_a_gap": 40.0}, "partly_crystallised": false, "strongest_bragg_peak_of_the_cations": 0.238, "mean_atom_of_the_channel_faces": {"bonds_to_insulator_anions": 1.812, "bonds_to_insulator_cations": 0.0, "bonds_along_the_face": 0.0, "share_with_under_four_bonds": 0.188}, "largest_force_left_ev_angstrom": 0.106, "quench_ps": 14.1, "structure_from_learned_potential": {"lattice_angstrom": [[11.361, 0.0, 0.0], [0.0, 11.361, 0.0], [0.0, 0.0, 34.37]], "sites_fractional": [["Ge", 0.9843, 0.9792, 0.4127], ["Ge", 0.2577, 0.2526, 0.4216], ["Ge", 0.9752, 0.439, 0.426], ["Ge", 0.2516, 0.7423, 0.4234], ["Ge", 0.5381, 0.0321, 0.4111], ["Ge", 0.7566, 0.2453, 0.4097], ["Ge", 0.4662, 0.4669, 0.4203], ["Ge", 0.7797, 0.7606, 0.414], ["Ge", 0.1223, 0.3619, 0.3757], ["Ge", 0.3778, 0.1354, 0.3744], ["Ge", 0.1319, 0.8667, 0.3761], ["Ge", 0.3712, 0.6191, 0.3773], ["Ge", 0.6207, 0.3765, 0.3747], ["Ge", 0.8773, 0.1163, 0.3689], ["Ge", 0.6344, 0.8713, 0.3728], ["Ge", 0.8871, 0.606, 0.3785], ["Ge", 0.0008, 0.2485, 0.3306], ["Ge", 0.2545, 0.9997, 0.3335], ["Ge", 0.0021, 0.742, 0.3339], ["Ge", 0.2435, 0.4968, 0.3335], ["Ge", 0.5011, 0.2528, 0.3309], ["Ge", 0.7484, 0.9966, 0.3293], ["Ge", 0.4971, 0.7487, 0.3334], ["Ge", 0.7508, 0.5018, 0.3334], ["Ge", 0.125, 0.125, 0.2892], ["Ge", 0.375, 0.375, 0.2892], ["Ge", 0.125, 0.625, 0.2892], ["Ge", 0.375, 0.875, 0.2892], ["Ge", 0.625, 0.125, 0.2892], ["Ge", 0.875, 0.375, 0.2892], ["Ge", 0.625, 0.625, 0.2892], ["Ge", 0.875, 0.875, 0.2892], ["Ge", 0.0, 0.0, 0.2479], ["Ge", 0.25, 0.25, 0.2479], ["Ge", 0.0, 0.5, 0.2479], ["Ge", 0.25, 0.75, 0.2479], ["Ge", 0.5, 0.0, 0.2479], ["Ge", 0.75, 0.25, 0.2479], ["Ge", 0.5, 0.5, 0.2479], ["Ge", 0.75, 0.75, 0.2479], ["Ge", 0.125, 0.375, 0.2066], ["Ge", 0.375, 0.125, 0.2066], ["Ge", 0.125, 0.875, 0.2066], ["Ge", 0.375, 0.625, 0.2066], ["Ge", 0.625, 0.375, 0.2066], ["Ge", 0.875, 0.125, 0.2066], ["Ge", 0.625, 0.875, 0.2066], ["Ge", 0.875, 0.625, 0.2066], ["Ge", 0.0, 0.25, 0.1653], ["Ge", 0.25, 0.0, 0.1653], ["Ge", 0.0, 0.75, 0.1653], ["Ge", 0.25, 0.5, 0.1653], ["Ge", 0.5, 0.25, 0.1653], ["Ge", 0.75, 0.0, 0.1653], ["Ge", 0.5, 0.75, 0.1653], ["Ge", 0.75, 0.5, 0.1653], ["Ge", 0.125, 0.125, 0.124], ["Ge", 0.375, 0.375, 0.124], ["Ge", 0.125, 0.625, 0.124], ["Ge", 0.375, 0.875, 0.124], ["Ge", 0.625, 0.125, 0.124], ["Ge", 0.875, 0.375, 0.124], ["Ge", 0.625, 0.625, 0.124], ["Ge", 0.875, 0.875, 0.124], ["Ge", 0.0014, 0.0003, 0.0824], ["Ge", 0.2542, 0.2483, 0.08], ["Ge", 0.0086, 0.494, 0.0837], ["Ge", 0.2549, 0.7474, 0.0827], ["Ge", 0.5031, 0.001, 0.081], ["Ge", 0.75, 0.2549, 0.082], ["Ge", 0.5038, 0.5018, 0.0801], ["Ge", 0.7499, 0.7508, 0.08], ["Ge", 0.1219, 0.3663, 0.0387], ["Ge", 0.3922, 0.1355, 0.0371], ["Ge", 0.1401, 0.883, 0.0428], ["Ge", 0.3833, 0.6329, 0.0388], ["Ge", 0.6475, 0.3958, 0.0376], ["Ge", 0.8872, 0.1379, 0.0429], ["Ge", 0.6304, 0.884, 0.0373], ["Ge", 0.8907, 0.6236, 0.0433], ["Ge", 0.001, 0.2459, 0.9921], ["Ge", 0.2884, 0.9783, 0.9994], ["Ge", 0.0269, 0.7436, 0.0032], ["Ge", 0.234, 0.5183, 0.0022], ["Ge", 0.5439, 0.2532, 0.9963], ["Ge", 0.7432, 0.043, 0.0003], ["Ge", 0.4905, 0.7746, 0.9943], ["Ge", 0.8252, 0.4767, 0.9953], ["N", 0.489, 0.4903, 0.8731], ["O", 0.1058, 0.9349, 0.5268], ["La", 0.0763, 0.0481, 0.7506], ["N", 0.3721, 0.1832, 0.8709], ["O", 0.6834, 0.8849, 0.5186], ["Hf", 0.6625, 0.8497, 0.757], ["La", 0.1761, 0.1533, 0.8451], ["La", 0.9618, 0.5073, 0.532], ["N", 0.3535, 0.412, 0.6666], ["La", 0.618, 0.0708, 0.5041], ["N", 0.0563, 0.4541, 0.4719], ["N", 0.8813, 0.3424, 0.9734], ["O", 0.4935, 0.5424, 0.4663], ["La", 0.4564, 0.0313, 0.8169], ["O", 0.0169, 0.02, 0.8141], ["O", 0.0922, 0.836, 0.747], ["La", 0.8242, 0.5263, 0.647], ["N", 0.7586, 0.3778, 0.895], ["N", 0.0888, 0.5652, 0.7473], ["O", 0.4831, 0.9733, 0.4561], ["O", 0.3592, 0.842, 0.6839], ["N", 0.4324, 0.1284, 0.6264], ["La", 0.0173, 0.9971, 0.9298], ["La", 0.6196, 0.5101, 0.9271], ["La", 0.999, 0.2249, 0.4862], ["La", 0.1634, 0.8439, 0.6657], ["O", 0.6009, 0.2438, 0.5441], ["La", 0.3397, 0.373, 0.9018], ["O", 0.265, 0.4833, 0.9539], ["O", 0.1312, 0.0586, 0.6835], ["O", 0.4197, 0.0226, 0.5361], ["O", 0.5705, 0.7075, 0.9567], ["N", 0.3523, 0.3713, 0.4401], ["La", 0.963, 0.2055, 0.6647], ["O", 0.8677, 0.5471, 0.7122], ["O", 0.8098, 0.2424, 0.8133], ["O", 0.1533, 0.5571, 0.5519], ["O", 0.1941, 0.9169, 0.6029], ["O", 0.8694, 0.8687, 0.8812], ["La", 0.9328, 0.3766, 0.853], ["O", 0.3472, 0.7158, 0.5951], ["O", 0.6411, 0.5094, 0.672], ["N", 0.3904, 0.8819, 0.972], ["O", 0.9477, 0.7269, 0.5403], ["O", 0.8193, 0.9861, 0.9586], ["La", 0.6275, 0.3288, 0.839], ["N", 0.9157, 0.1844, 0.7279], ["La", 0.3804, 0.7422, 0.7466], ["La", 0.9083, 0.911, 0.4992], ["La", 0.7987, 0.9013, 0.6549], ["O", 0.5825, 0.888, 0.6359], ["O", 0.2727, 0.7218, 0.8992], ["La", 0.4325, 0.3217, 0.7531], ["O", 0.5684, 0.6591, 0.5355], ["N", 0.5441, 0.2133, 0.7078], ["La", 0.1658, 0.7645, 0.5522], ["N", 0.7042, 0.9664, 0.7122], ["La", 0.2908, 0.5227, 0.6042], ["O", 0.2138, 0.0106, 0.9549], ["La", 0.962, 0.3848, 0.752], ["La", 0.4865, 0.6903, 0.8543], ["La", 0.5814, 0.4562, 0.5253], ["La", 0.5329, 0.7572, 0.4798], ["La", 0.1859, 0.5331, 0.8081], ["O", 0.1866, 0.6218, 0.6631], ["N", 0.67, 0.1416, 0.8852], ["Hf", 0.2126, 0.4966, 0.7023], ["N", 0.5757, 0.7208, 0.72], ["La", 0.8252, 0.0455, 0.8445], ["O", 0.6498, 0.1369, 0.4344], ["La", 0.2719, 0.2112, 0.6632], ["La", 0.1133, 0.6054, 0.9124], ["La", 0.7735, 0.7846, 0.9351], ["La", 0.1248, 0.8325, 0.8278], ["La", 0.5393, 0.6891, 0.6558], ["O", 0.1074, 0.3533, 0.6957], ["N", 0.2722, 0.7413, 0.4748], ["O", 0.834, 0.4969, 0.8063], ["O", 0.5782, 0.4221, 0.7765], ["La", 0.7185, 0.1497, 0.7516], ["O", 0.9597, 0.775, 0.6786], ["O", 0.6867, 0.6723, 0.8853], ["O", 0.6906, 0.9802, 0.7979], ["N", 0.0396, 0.6537, 0.847], ["La", 0.2452, 0.0139, 0.4812], ["O", 0.9311, 0.172, 0.8954], ["Hf", 0.9753, 0.7007, 0.7316], ["N", 0.0472, 0.0392, 0.4567], ["O", 0.4885, 0.3102, 0.9511], ["La", 0.7401, 0.723, 0.5608], ["O", 0.7941, 0.3225, 0.6378], ["O", 0.6199, 0.715, 0.8021], ["O", 0.708, 0.704, 0.4556], ["O", 0.5383, 0.1931, 0.7943], ["O", 0.1962, 0.165, 0.5211], ["O", 0.4858, 0.9158, 0.7593], ["O", 0.8378, 0.1026, 0.5161], ["O", 0.7989, 0.5814, 0.9575], ["La", 0.5061, 0.0022, 0.6904], ["La", 0.3698, 0.2191, 0.5614], ["La", 0.6854, 0.563, 0.7477], ["O", 0.0856, 0.3356, 0.8032], ["La", 0.5048, 0.097, 0.9175], ["N", 0.6538, 0.1535, 0.9739], ["O", 0.4464, 0.9116, 0.8812], ["O", 0.9578, 0.3039, 0.5496], ["O", 0.2627, 0.0795, 0.7903], ["N", 0.3897, 0.4273, 0.5477], ["La", 0.7955, 0.2186, 0.5756], ["Hf", 0.3001, 0.8864, 0.9124], ["Hf", 0.7811, 0.2277, 0.9236], ["O", 0.3277, 0.5126, 0.7487], ["O", 0.1251, 0.6286, 0.9874], ["O", 0.1895, 0.2311, 0.6056], ["N", 0.8792, 0.8714, 0.4325], ["O", 0.1501, 0.4324, 0.8763], ["N", 0.8965, 0.0638, 0.6163], ["N", 0.1672, 0.9601, 0.8808], ["La", 0.0839, 0.0793, 0.5776], ["O", 0.83, 0.7495, 0.7631], ["N", 0.8577, 0.3279, 0.4415], ["La", 0.4159, 0.9284, 0.5961], ["O", 0.7383, 0.7048, 0.6288], ["La", 0.5604, 0.319, 0.6534], ["La", 0.2716, 0.4991, 0.4921], ["La", 0.8238, 0.6878, 0.834], ["O", 0.7689, 0.5146, 0.5621], ["O", 0.9898, 0.7896, 0.9551], ["O", 0.3088, 0.7199, 0.8103]]}, "structure_after_r2scan": {"lattice_angstrom": [[11.361, 0.0, 0.0], [0.0, 11.361, 0.0], [0.0, 0.0, 34.37]], "sites_fractional": [["Ge", 0.9801, 0.9787, 0.4137], ["Ge", 0.2524, 0.2509, 0.4255], ["Ge", 0.9671, 0.4364, 0.425], ["Ge", 0.251, 0.7468, 0.4159], ["Ge", 0.5309, 0.0361, 0.4098], ["Ge", 0.7494, 0.2455, 0.408], ["Ge", 0.4554, 0.468, 0.4185], ["Ge", 0.7765, 0.7598, 0.4134], ["Ge", 0.1206, 0.3587, 0.3745], ["Ge", 0.369, 0.1406, 0.3728], ["Ge", 0.1255, 0.8743, 0.3726], ["Ge", 0.3679, 0.616, 0.3726], ["Ge", 0.6136, 0.3774, 0.374], ["Ge", 0.8744, 0.1156, 0.369], ["Ge", 0.6287, 0.8714, 0.3719], ["Ge", 0.8828, 0.6061, 0.3757], ["Ge", 0.9979, 0.2466, 0.3301], ["Ge", 0.2537, 0.0011, 0.332], ["Ge", 0.9998, 0.7424, 0.3327], ["Ge", 0.2393, 0.4924, 0.332], ["Ge", 0.4993, 0.2514, 0.3304], ["Ge", 0.7473, 0.9956, 0.3294], ["Ge", 0.4963, 0.7471, 0.332], ["Ge", 0.7475, 0.499, 0.3326], ["Ge", 0.125, 0.125, 0.2892], ["Ge", 0.375, 0.375, 0.2892], ["Ge", 0.125, 0.625, 0.2892], ["Ge", 0.375, 0.875, 0.2892], ["Ge", 0.625, 0.125, 0.2892], ["Ge", 0.875, 0.375, 0.2892], ["Ge", 0.625, 0.625, 0.2892], ["Ge", 0.875, 0.875, 0.2892], ["Ge", 0.0, 0.0, 0.2479], ["Ge", 0.25, 0.25, 0.2479], ["Ge", 0.0, 0.5, 0.2479], ["Ge", 0.25, 0.75, 0.2479], ["Ge", 0.5, 0.0, 0.2479], ["Ge", 0.75, 0.25, 0.2479], ["Ge", 0.5, 0.5, 0.2479], ["Ge", 0.75, 0.75, 0.2479], ["Ge", 0.125, 0.375, 0.2066], ["Ge", 0.375, 0.125, 0.2066], ["Ge", 0.125, 0.875, 0.2066], ["Ge", 0.375, 0.625, 0.2066], ["Ge", 0.625, 0.375, 0.2066], ["Ge", 0.875, 0.125, 0.2066], ["Ge", 0.625, 0.875, 0.2066], ["Ge", 0.875, 0.625, 0.2066], ["Ge", 0.0, 0.25, 0.1653], ["Ge", 0.25, 0.0, 0.1653], ["Ge", 0.0, 0.75, 0.1653], ["Ge", 0.25, 0.5, 0.1653], ["Ge", 0.5, 0.25, 0.1653], ["Ge", 0.75, 0.0, 0.1653], ["Ge", 0.5, 0.75, 0.1653], ["Ge", 0.75, 0.5, 0.1653], ["Ge", 0.125, 0.125, 0.124], ["Ge", 0.375, 0.375, 0.124], ["Ge", 0.125, 0.625, 0.124], ["Ge", 0.375, 0.875, 0.124], ["Ge", 0.625, 0.125, 0.124], ["Ge", 0.875, 0.375, 0.124], ["Ge", 0.625, 0.625, 0.124], ["Ge", 0.875, 0.875, 0.124], ["Ge", 0.0028, 0.9978, 0.0833], ["Ge", 0.2527, 0.2478, 0.0814], ["Ge", 0.0008, 0.5016, 0.0849], ["Ge", 0.2516, 0.7487, 0.083], ["Ge", 0.4966, 0.0048, 0.0811], ["Ge", 0.7474, 0.2579, 0.0819], ["Ge", 0.4999, 0.5046, 0.0807], ["Ge", 0.7445, 0.7544, 0.0813], ["Ge", 0.1277, 0.3797, 0.0431], ["Ge", 0.3807, 0.1344, 0.0362], ["Ge", 0.1334, 0.8794, 0.0424], ["Ge", 0.3781, 0.6349, 0.0387], ["Ge", 0.6365, 0.3943, 0.0377], ["Ge", 0.872, 0.1182, 0.0439], ["Ge", 0.6189, 0.8813, 0.0383], ["Ge", 0.8813, 0.6295, 0.0441], ["Ge", 0.9671, 0.2775, 0.0105], ["Ge", 0.2741, 0.9777, 0.9986], ["Ge", 0.0169, 0.7423, 0.0034], ["Ge", 0.2272, 0.5253, 0.0022], ["Ge", 0.5318, 0.2522, 0.9971], ["Ge", 0.725, 0.0361, 1.0], ["Ge", 0.4782, 0.7792, 0.9941], ["Ge", 0.8038, 0.4893, 0.9973], ["N", 0.4725, 0.4856, 0.8742], ["O", 0.0885, 0.9165, 0.5296], ["La", 0.0488, 0.0616, 0.7515], ["N", 0.3522, 0.1798, 0.8727], ["O", 0.6668, 0.8847, 0.5158], ["Hf", 0.6347, 0.8458, 0.757], ["La", 0.1563, 0.1564, 0.8452], ["La", 0.9299, 0.5129, 0.5272], ["N", 0.3235, 0.4131, 0.6641], ["La", 0.5976, 0.0704, 0.5045], ["N", 0.0474, 0.4572, 0.4696], ["N", 0.8618, 0.346, 0.9801], ["O", 0.4921, 0.5442, 0.4623], ["La", 0.4307, 0.0261, 0.8177], ["O", 0.9982, 0.0223, 0.8151], ["O", 0.0562, 0.841, 0.7447], ["La", 0.7919, 0.5289, 0.6484], ["N", 0.7389, 0.371, 0.8976], ["N", 0.0611, 0.5682, 0.7465], ["O", 0.4743, 0.9755, 0.4536], ["O", 0.3264, 0.8302, 0.6872], ["N", 0.3968, 0.1246, 0.6236], ["La", 0.9955, 0.9822, 0.9248], ["La", 0.6014, 0.5061, 0.9269], ["La", 0.99, 0.2219, 0.4873], ["La", 0.13, 0.8471, 0.6723], ["O", 0.5819, 0.2438, 0.5421], ["La", 0.3235, 0.3693, 0.9025], ["O", 0.2511, 0.4786, 0.955], ["O", 0.1017, 0.0596, 0.6852], ["O", 0.3994, 0.0226, 0.5341], ["O", 0.5572, 0.71, 0.9569], ["N", 0.3442, 0.3747, 0.4403], ["La", 0.9315, 0.2064, 0.6647], ["O", 0.836, 0.5455, 0.7139], ["O", 0.79, 0.239, 0.8152], ["O", 0.1217, 0.5604, 0.5482], ["O", 0.1627, 0.9237, 0.6089], ["O", 0.8607, 0.8715, 0.8823], ["La", 0.9093, 0.3722, 0.8539], ["O", 0.3068, 0.7128, 0.5948], ["O", 0.6084, 0.5038, 0.6732], ["N", 0.3793, 0.8864, 0.9712], ["O", 0.9082, 0.7268, 0.5436], ["O", 0.8026, 0.9819, 0.9589], ["La", 0.6051, 0.3262, 0.8386], ["N", 0.8836, 0.1841, 0.7277], ["La", 0.3576, 0.7319, 0.7486], ["La", 0.8892, 0.9085, 0.5], ["La", 0.765, 0.8999, 0.6546], ["O", 0.5461, 0.8846, 0.6352], ["O", 0.255, 0.7171, 0.902], ["La", 0.3968, 0.306, 0.7558], ["O", 0.536, 0.663, 0.5322], ["N", 0.5038, 0.2058, 0.7079], ["La", 0.1125, 0.7591, 0.5677], ["N", 0.6717, 0.9637, 0.7121], ["La", 0.2578, 0.5137, 0.6035], ["O", 0.1911, 0.005, 0.9553], ["La", 0.9315, 0.3838, 0.7522], ["La", 0.4633, 0.6865, 0.8551], ["La", 0.5555, 0.4549, 0.5244], ["La", 0.5232, 0.7569, 0.4754], ["La", 0.1596, 0.5278, 0.807], ["O", 0.1488, 0.6138, 0.6606], ["N", 0.6509, 0.133, 0.8867], ["Hf", 0.1832, 0.4952, 0.7015], ["N", 0.5498, 0.7189, 0.7189], ["La", 0.8017, 0.0456, 0.8431], ["O", 0.6419, 0.1386, 0.4324], ["La", 0.2442, 0.2093, 0.6628], ["La", 0.0938, 0.5995, 0.9116], ["La", 0.7543, 0.7819, 0.9344], ["La", 0.0955, 0.8293, 0.8268], ["La", 0.5032, 0.683, 0.6565], ["O", 0.083, 0.3497, 0.6975], ["N", 0.2796, 0.7491, 0.4657], ["O", 0.8025, 0.4921, 0.8078], ["O", 0.5511, 0.4089, 0.7758], ["La", 0.6861, 0.1453, 0.7504], ["O", 0.9252, 0.7673, 0.6772], ["O", 0.6671, 0.674, 0.8848], ["O", 0.6669, 0.9737, 0.798], ["N", 0.0138, 0.6463, 0.848], ["La", 0.2292, 0.9952, 0.4853], ["O", 0.9119, 0.1669, 0.8979], ["Hf", 0.9421, 0.6982, 0.7308], ["N", 0.0373, 0.0347, 0.4584], ["O", 0.4778, 0.3091, 0.9518], ["La", 0.704, 0.7232, 0.5616], ["O", 0.7661, 0.3247, 0.6369], ["O", 0.583, 0.708, 0.8006], ["O", 0.7075, 0.6995, 0.4544], ["O", 0.5175, 0.185, 0.7955], ["O", 0.1693, 0.1552, 0.5225], ["O", 0.458, 0.9118, 0.7603], ["O", 0.8259, 0.1, 0.5161], ["O", 0.7846, 0.5824, 0.957], ["La", 0.4719, 0.9936, 0.6912], ["La", 0.3403, 0.2184, 0.5608], ["La", 0.6499, 0.5564, 0.7478], ["O", 0.0576, 0.3335, 0.8027], ["La", 0.4836, 0.0927, 0.9185], ["N", 0.6407, 0.1515, 0.9753], ["O", 0.4278, 0.906, 0.8813], ["O", 0.9323, 0.315, 0.5466], ["O", 0.2456, 0.1068, 0.7884], ["N", 0.3613, 0.4281, 0.546], ["La", 0.7741, 0.2263, 0.5746], ["Hf", 0.2817, 0.8827, 0.9121], ["Hf", 0.7588, 0.2178, 0.9242], ["O", 0.2994, 0.5076, 0.7482], ["O", 0.1112, 0.6254, 0.9876], ["O", 0.1579, 0.2369, 0.6057], ["N", 0.8747, 0.8698, 0.431], ["O", 0.1345, 0.4254, 0.8767], ["N", 0.867, 0.0652, 0.6156], ["N", 0.1536, 0.9534, 0.8784], ["La", 0.0565, 0.0766, 0.5798], ["O", 0.8001, 0.747, 0.7639], ["N", 0.8508, 0.3282, 0.4392], ["La", 0.3828, 0.927, 0.5957], ["O", 0.7031, 0.7018, 0.6289], ["La", 0.5292, 0.3159, 0.6544], ["La", 0.2524, 0.5146, 0.4927], ["La", 0.8014, 0.6809, 0.8328], ["O", 0.7371, 0.5157, 0.5582], ["O", 0.973, 0.784, 0.9558], ["O", 0.279, 0.7177, 0.8116]]}, "definitions": "The barrier for holes is the channel's valence edge less the insulator's, and that for electrons is the insulator's conduction edge less the channel's. By our own rule, the glass's valence edge passes over one filled level for every 20 anions, which in oxides usually puts it 0.2 to 0.7 eV under the highest, and with nitrogen can put it further. Its conduction edge passes over up to as many empty levels that are spread over fewer than ten atoms.", "notes_on_the_results": {"why_null": "Most of this design's stacks have no gap, so charge can cross their interfaces and pin the line-up. The mean barriers are left null, as are those of each stack with no gap."}, "run_times": ["r²SCAN and HSE06 on the channel's crystal in our DFT code (8 atoms): 44 s on 16 vCPUs (Intel Xeon).", "melt, quench and vibrations of the glass with PET-MAD, 6 runs (94 atoms): 1,644 to 1,760 s each on 4 vCPUs (AMD EPYC).", "r²SCAN relaxation of the glass in our DFT code, 6 runs (94 atoms): 402 to 1,306 s each on 16 vCPUs (AMD EPYC, Intel Xeon).", "levels of the glass in our DFT code, once with HSE06 and twice with dielectric-dependent PBE0, 6 runs (94 atoms): 404 to 981 s each on 16 vCPUs (AMD EPYC, Intel Xeon).", "melt and quench of the insulator on the channel with PET-MAD, 10 runs (217 atoms): 721 to 1,176 s each on 16 vCPUs (AMD EPYC, Intel Xeon).", "r²SCAN relaxation of the stack in our DFT code, 10 runs (217 atoms): 550 to 1,629 s each on 16 vCPUs (AMD EPYC, Intel Xeon)."]}